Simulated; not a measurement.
{"material": "amorphous Al₀.₉Er₀.₁O₁.₅ on InAlAs₂", "family": "amorphous insulators on silicon, germanium and other cubic channels", "design": {"channel": "InAlAs2", "host": "Al", "guest": "Er", "share": 0.1, "nitrogen": 0}, "what": "one cell of amorphous Al₀.₉Er₀.₁O₁.₅", "formula": "Al43Er5O72", "method": "Quenched from the melt with the learned potential PET-MAD, which also gave the vibrations, and relaxed with its cell in r²SCAN (our DFT code). The gap with vibrations is from one snapshot, so its difference from the gap at rest is noisy. A gap is at Γ. It passes over one filled level for every 20 anions, and up to as many empty ones that are spread over fewer than ten atoms. Our DFT code is version 0.2.0, and VASP is version 6.6.1, in our patched build r10. PET-MAD gives forces in two ways, as the gradient of its energy and by a quicker direct prediction, which needn't agree with it. This cell was quenched with the gradient, and the glasses in the method's own check against measurements with the direct forces. The optical permittivity is from r²SCAN in VASP.", "check_against_measurements": {"summary": "This method failed its check, against internal photoemission from one group on 12 channels and photoemission from seven groups on silicon. Between channels, a change in the insulator's conduction edge over the channel's valence edge was 0.68 eV off (root mean square), where 0.5 was allowed and predicting no change gives 0.70. A change of insulator was 0.69 eV off for electrons, against 0.64, and 0.87 for holes, against 0.92. Without silica, both were about twice as far off as predicting no change. Against internal photoemission, the conduction edges of insulators other than silica lay 0.5 eV too low on silicon, on average, and 0.5 eV too high on germanium. Barriers for holes were 0.7 eV too high on average, and Al₂O₃'s and HfO₂'s on silicon 0.9 to 2.3 eV too high. Nine of the alloy channels weren't compared, SiGe among them. The channel's gap, which the barrier for electrons subtracts, is unchecked, as are the density, the permittivity and the bonds.", "properties": {}}, "known_limit": "Where our DFT code holds a lanthanide's 4f shell in the core, it uses pslibrary's PAW files with an added f projector. That projector was set by agreement with VASP, so a repeat in VASP isn't wholly independent.", "caveats": ["The learned potential treated Er as Y. DFT has Er with its 4f shell in the core, so the edges leave out any 4f levels.", "By our own rule, a cell is partly crystallised if its cations' strongest Bragg peak is over half a perfect crystal's. Glassy ones have 0.15 to 0.4 of it, and some lie between.", "The hybrid's gaps of these glasses can miss those of real films by about 2 eV either way. Silica's is 9.9 eV against a measured 8.9 (Afanas'ev and Stesmans, 2000)."], "quench_ps": 14.4, "partly_crystallised": false, "density_g_cm3": 3.882, "optical_permittivity_zz": 2.893, "gap_ev": {"r2scan": 4.528, "hse06": 5.606, "dielectric_dependent_pbe0": 7.309, "dielectric_dependent_pbe0_with_vibrations": 7.149}, "cations": {"Al": {"anions_around": 4.535, "median_bond_angstrom": 1.811}, "Er": {"anions_around": 7.0, "median_bond_angstrom": 2.266}}, "largest_force_left_ev_angstrom": 0.031, "structure_from_learned_potential": {"lattice_angstrom": [[11.111, 0.0, 0.0], [0.0, 11.111, 0.0], [0.0, 0.0, 11.111]], "sites_fractional": [["Al", 0.6041, 0.1812, 0.4987], ["O", 0.3211, 0.6684, 0.3882], ["Al", 0.0529, 0.3945, 0.3357], ["O", 0.0618, 0.8731, 0.7301], ["O", 0.695, 0.5254, 0.7716], ["O", 0.1933, 0.6472, 0.7322], ["O", 0.2735, 0.8564, 0.8562], ["Al", 0.8822, 0.2406, 0.1744], ["O", 0.6102, 0.3682, 0.9132], ["Al", 0.7957, 0.8399, 0.2497], ["O", 0.4711, 0.8005, 0.7732], ["Er", 0.1816, 0.3547, 0.6396], ["O", 0.4227, 0.7216, 0.0124], ["O", 0.4742, 0.5793, 0.8286], ["Al", 0.8641, 0.1669, 0.5909], ["O", 0.1169, 0.0635, 0.8874], ["O", 0.5683, 0.9247, 0.9496], ["O", 0.1085, 0.7396, 0.5156], ["O", 0.7184, 0.7495, 0.8681], ["O", 0.8463, 0.3166, 0.5449], ["O", 0.6635, 0.2787, 0.3917], ["O", 0.6688, 0.7141, 0.6432], ["O", 0.8654, 0.3846, 0.876], ["O", 0.2707, 0.5053, 0.5526], ["O", 0.0191, 0.6981, 0.1663], ["Al", 0.4176, 0.8593, 0.9331], ["Al", 0.0254, 0.3637, 0.9376], ["O", 0.6977, 0.1366, 0.9061], ["Al", 0.2526, 0.8137, 0.451], ["Al", 0.5608, 0.8639, 0.3822], ["Al", 0.9192, 0.0623, 0.3332], ["Er", 0.1379, 0.1275, 0.0855], ["Al", 0.4271, 0.0886, 0.0925], ["O", 0.0796, 0.491, 0.0131], ["O", 0.3372, 0.8131, 0.5945], ["O", 0.0843, 0.3131, 0.8041], ["Al", 0.2153, 0.0774, 0.5436], ["Al", 0.3115, 0.7488, 0.7388], ["O", 0.5561, 0.8389, 0.2154], ["O", 0.5557, 0.292, 0.1726], ["O", 0.394, 0.402, 0.3524], ["Al", 0.6324, 0.6267, 0.2573], ["Al", 0.4296, 0.1599, 0.7054], ["O", 0.2934, 0.159, 0.4291], ["Al", 0.7352, 0.4829, 0.9258], ["O", 0.9015, 0.3629, 0.2924], ["O", 0.0117, 0.1492, 0.2343], ["O", 0.7643, 0.8715, 0.0894], ["Al", 0.028, 0.8744, 0.5685], ["O", 0.7699, 0.5276, 0.5028], ["Al", 0.643, 0.619, 0.5203], ["O", 0.1532, 0.9476, 0.4874], ["O", 0.1055, 0.9306, 0.067], ["O", 0.3465, 0.0498, 0.6273], ["Al", 0.8002, 0.7811, 0.7198], ["Al", 0.4526, 0.9194, 0.6488], ["Al", 0.005, 0.6329, 0.022], ["Al", 0.3502, 0.3099, 0.9356], ["Al", 0.1242, 0.9015, 0.9005], ["Al", 0.5229, 0.4222, 0.2532], ["O", 0.5667, 0.9129, 0.5378], ["O", 0.329, 0.1356, 0.209], ["Al", 0.7745, 0.3955, 0.4061], ["Al", 0.2212, 0.4484, 0.0914], ["Al", 0.6355, 0.177, 0.2629], ["O", 0.2091, 0.2976, 0.004], ["O", 0.5347, 0.1022, 0.3726], ["O", 0.0455, 0.4878, 0.615], ["O", 0.722, 0.9053, 0.3767], ["O", 0.5195, 0.2492, 0.6106], ["O", 0.791, 0.1305, 0.2587], ["O", 0.8686, 0.8482, 0.5727], ["O", 0.3861, 0.9056, 0.3667], ["O", 0.4926, 0.5727, 0.1915], ["O", 0.37, 0.4502, 0.0115], ["O", 0.3685, 0.948, 0.0629], ["O", 0.7374, 0.9318, 0.7266], ["O", 0.5897, 0.7012, 0.3949], ["Er", 0.5319, 0.4218, 0.7259], ["Al", 0.0567, 0.7151, 0.7675], ["O", 0.5145, 0.5295, 0.5501], ["Al", 0.5965, 0.6808, 0.7863], ["Al", 0.7487, 0.7085, 0.0256], ["Al", 0.6112, 0.2453, 0.0162], ["O", 0.1726, 0.36, 0.2248], ["O", 0.0797, 0.5477, 0.3744], ["Er", 0.3695, 0.755, 0.1975], ["Al", 0.7312, 0.9374, 0.5528], ["O", 0.1402, 0.3216, 0.4438], ["O", 0.9137, 0.6669, 0.7293], ["O", 0.0561, 0.7468, 0.924], ["O", 0.8985, 0.1637, 0.757], ["O", 0.6379, 0.5844, 0.0147], ["O", 0.5829, 0.0773, 0.1382], ["O", 0.1795, 0.8043, 0.285], ["O", 0.7213, 0.0991, 0.5619], ["O", 0.7638, 0.6901, 0.2041], ["Al", 0.0575, 0.1566, 0.7786], ["Al", 0.6474, 0.0039, 0.8332], ["O", 0.2389, 0.5916, 0.162], ["O", 0.765, 0.2747, 0.0672], ["Al", 0.3856, 0.5376, 0.4546], ["O", 0.4504, 0.1953, 0.9797], ["Al", 0.1386, 0.6461, 0.2678], ["O", 0.8567, 0.5942, 0.9902], ["Al", 0.132, 0.5857, 0.5309], ["Al", 0.0589, 0.8516, 0.1907], ["Al", 0.831, 0.2257, 0.9116], ["Al", 0.3838, 0.063, 0.343], ["O", 0.5162, 0.039, 0.7536], ["O", 0.663, 0.4791, 0.3059], ["O", 0.361, 0.2918, 0.7757], ["O", 0.1276, 0.1595, 0.6394], ["O", 0.941, 0.0719, 0.4879], ["Al", 0.6175, 0.9274, 0.098], ["Er", 0.8651, 0.4764, 0.6712], ["O", 0.9385, 0.9105, 0.2752], ["Al", 0.4765, 0.5737, 0.9976], ["Al", 0.2656, 0.2967, 0.3456], ["O", 0.9705, 0.232, 0.0165]]}, "structure_after_r2scan": {"lattice_angstrom": [[11.052, 0.217, -0.184], [0.217, 11.192, -0.16], [-0.184, -0.16, 10.898]], "sites_fractional": [["Al", 0.6074, 0.1901, 0.5047], ["O", 0.3122, 0.6589, 0.3943], ["Al", 0.0581, 0.3997, 0.3363], ["O", 0.0496, 0.8738, 0.7319], ["O", 0.6835, 0.5277, 0.7664], ["O", 0.1916, 0.6502, 0.7135], ["O", 0.2686, 0.8446, 0.8525], ["Al", 0.8899, 0.238, 0.1764], ["O", 0.6062, 0.378, 0.9099], ["Al", 0.8027, 0.8314, 0.257], ["O", 0.4767, 0.8124, 0.781], ["Er", 0.1766, 0.3491, 0.6341], ["O", 0.41, 0.7343, 0.0197], ["O", 0.4507, 0.6013, 0.8128], ["Al", 0.8697, 0.1631, 0.594], ["O", 0.1251, 0.0611, 0.884], ["O", 0.562, 0.9312, 0.9592], ["O", 0.1018, 0.742, 0.5116], ["O", 0.7219, 0.7547, 0.8691], ["O", 0.8546, 0.3117, 0.5479], ["O", 0.6631, 0.2841, 0.3968], ["O", 0.664, 0.7159, 0.6434], ["O", 0.8602, 0.3819, 0.8728], ["O", 0.2781, 0.4926, 0.5627], ["O", 0.0194, 0.6979, 0.1665], ["Al", 0.4078, 0.872, 0.9372], ["Al", 0.0214, 0.3612, 0.9378], ["O", 0.7011, 0.1366, 0.9116], ["Al", 0.2456, 0.8087, 0.4588], ["Al", 0.561, 0.8589, 0.3823], ["Al", 0.9275, 0.0588, 0.3322], ["Er", 0.1492, 0.1188, 0.0797], ["Al", 0.4305, 0.1075, 0.0896], ["O", 0.079, 0.4889, 0.0086], ["O", 0.3428, 0.8057, 0.5972], ["O", 0.0828, 0.3138, 0.8019], ["Al", 0.214, 0.0755, 0.5413], ["Al", 0.3268, 0.7316, 0.7432], ["O", 0.5512, 0.8279, 0.2109], ["O", 0.5615, 0.289, 0.1697], ["O", 0.3958, 0.3972, 0.3462], ["Al", 0.6348, 0.6236, 0.2527], ["Al", 0.4313, 0.1627, 0.7053], ["O", 0.2945, 0.152, 0.4322], ["Al", 0.731, 0.4856, 0.9218], ["O", 0.9065, 0.3609, 0.2955], ["O", 0.0198, 0.1383, 0.2334], ["O", 0.7645, 0.8673, 0.0969], ["Al", 0.0182, 0.8829, 0.563], ["O", 0.7728, 0.5248, 0.5059], ["Al", 0.6417, 0.6155, 0.5211], ["O", 0.1532, 0.9449, 0.4896], ["O", 0.0962, 0.9299, 0.0621], ["O", 0.3432, 0.0493, 0.6342], ["Al", 0.7984, 0.7813, 0.7186], ["Al", 0.452, 0.9188, 0.6531], ["Al", 0.0045, 0.6315, 0.0181], ["Al", 0.3495, 0.3132, 0.9297], ["Al", 0.1214, 0.8998, 0.8952], ["Al", 0.5266, 0.4197, 0.2536], ["O", 0.5653, 0.9146, 0.5396], ["O", 0.335, 0.1549, 0.2154], ["Al", 0.7797, 0.3929, 0.4071], ["Al", 0.2213, 0.4468, 0.0905], ["Al", 0.6383, 0.1753, 0.2682], ["O", 0.2181, 0.2918, 0.0067], ["O", 0.5379, 0.1092, 0.3799], ["O", 0.045, 0.4878, 0.6131], ["O", 0.7177, 0.9033, 0.3746], ["O", 0.5193, 0.2547, 0.6175], ["O", 0.7971, 0.1343, 0.2615], ["O", 0.8617, 0.8434, 0.5703], ["O", 0.3917, 0.9051, 0.3612], ["O", 0.4928, 0.5682, 0.1843], ["O", 0.3636, 0.4586, 0.9973], ["O", 0.3453, 0.9882, 0.0412], ["O", 0.7397, 0.9337, 0.7327], ["O", 0.5863, 0.697, 0.3926], ["Er", 0.5155, 0.4314, 0.7221], ["Al", 0.0546, 0.7163, 0.7618], ["O", 0.5173, 0.5256, 0.5456], ["Al", 0.5967, 0.6863, 0.7885], ["Al", 0.7478, 0.7102, 0.0263], ["Al", 0.6172, 0.2562, 0.0109], ["O", 0.1706, 0.3626, 0.2207], ["O", 0.0851, 0.5487, 0.3794], ["Er", 0.3704, 0.741, 0.2114], ["Al", 0.7278, 0.9411, 0.5568], ["O", 0.1478, 0.3168, 0.4379], ["O", 0.9119, 0.6633, 0.7279], ["O", 0.0585, 0.7397, 0.922], ["O", 0.9015, 0.1597, 0.761], ["O", 0.6278, 0.5989, 0.0008], ["O", 0.5771, 0.0698, 0.1539], ["O", 0.1844, 0.8041, 0.2841], ["O", 0.7251, 0.1019, 0.5653], ["O", 0.7657, 0.6848, 0.206], ["Al", 0.0625, 0.1576, 0.7784], ["Al", 0.6471, 0.0016, 0.8432], ["O", 0.2407, 0.5884, 0.1647], ["O", 0.7716, 0.2809, 0.0667], ["Al", 0.3807, 0.5258, 0.4556], ["O", 0.4608, 0.2048, 0.9732], ["Al", 0.1431, 0.6453, 0.2764], ["O", 0.8538, 0.5908, 0.9899], ["Al", 0.1391, 0.5903, 0.549], ["Al", 0.0602, 0.8497, 0.1863], ["Al", 0.8342, 0.2229, 0.9108], ["Al", 0.3916, 0.0617, 0.3447], ["O", 0.5204, 0.0433, 0.755], ["O", 0.6685, 0.4771, 0.3004], ["O", 0.3536, 0.2961, 0.7682], ["O", 0.1188, 0.16, 0.6324], ["O", 0.9422, 0.0542, 0.4935], ["Al", 0.6157, 0.9234, 0.1088], ["Er", 0.8684, 0.4754, 0.6742], ["O", 0.9417, 0.9056, 0.2793], ["Al", 0.464, 0.5846, 0.9955], ["Al", 0.2703, 0.284, 0.3335], ["O", 0.9777, 0.2302, 0.0155]]}, "run_times": ["r²SCAN and HSE06 on the channel's crystal in our DFT code (8 atoms): 322 s on 16 vCPUs (Intel Xeon).", "melt and quench of the insulator on the channel with PET-MAD, 10 runs (265 atoms): 806 to 1,830 s each on 16 vCPUs (AMD EPYC, Intel Xeon).", "r²SCAN relaxation of the stack in our DFT code, 10 runs (265 atoms): 168 to 644 s each on 16 vCPUs (AMD EPYC, Intel Xeon).", "melt, quench and vibrations of the glass with PET-MAD, on its energy's gradient, 6 runs (120 atoms): 4,378 to 6,152 s each on 4 vCPUs (AMD EPYC).", "r²SCAN relaxation of the glass in our DFT code, 6 runs (120 atoms): 99 to 386 s each on 16 vCPUs (AMD EPYC, Intel Xeon).", "levels of the glass in our DFT code, once with HSE06 and twice with dielectric-dependent PBE0, 6 runs (120 atoms): 188 to 374 s each on 16 vCPUs (AMD EPYC, Intel Xeon)."]}